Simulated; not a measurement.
{"formula": "Cu2Au3Ga2", "space_group": "C2/m", "property": "electric field gradients and quadrupole couplings", "method": {"name": "r²SCAN", "program": "dft", "known_error": "These runs use's own PAW data, which differ from the ground state's."}, "notes": ["The gradients are for atoms at rest. Vzz is the tensor's principal value of largest size. A coupling is the size of eQVzz/h, for the isotope's tabulated quadrupole moment Q (Stone, IAEA, INDC(NDS)-0833, 2021). A site's number counts its element's sites in the structure's order.", "Spin–orbit coupling is left out, which can move the gradients at and beside Au. In our tests it moved some heavy elements' by next to nothing, and Bi's in Bi₂Se₃ by over half."], "caution": "Some of these results are doubtful; see the notes after them.", "structure": {"cell": {"a": 11.216, "b": 3.205, "c": 6.355, "beta": 108.37}, "sites": [["Cu", "4i", 0.4264, 0, 0.2863], ["Au", "2a", 0, 0, 0], ["Au", "4i", 0.2756, 0, 0.8233], ["Ga", "4i", 0.1156, 0, 0.4275]], "relaxed_in": "r²SCAN", "starting_structure": "a calculated one from the Alexandria database"}, "values": {"sites": {"Cu": {"Vzz_1e21_V_per_m2": -2.05, "asymmetry": 0.12, "isotope": "63Cu", "quadrupole_coupling_size_MHz": 10.9, "highest_NQR_line_MHz": 5.46}, "Au1": {"Vzz_1e21_V_per_m2": -5.3, "asymmetry": 0.01, "Vzz_axis": "towards a neighbouring Ga", "isotope": "197Au", "quadrupole_coupling_size_MHz": 70.2, "highest_NQR_line_MHz": 35.1}, "Au2": {"Vzz_1e21_V_per_m2": -11.0, "asymmetry": 0.38, "Vzz_axis": "at 18° to its shortest bond (to Ga)", "isotope": "197Au", "quadrupole_coupling_size_MHz": 145, "highest_NQR_line_MHz": 74.1}, "Ga": {"Vzz_1e21_V_per_m2": -7.46, "asymmetry": 0.05, "isotope": "69Ga", "quadrupole_coupling_size_MHz": 30.8, "highest_NQR_line_MHz": 15.4}}}, "ground_state": {"method": "r²SCAN", "program": "dft", "energy_above_hull_meV_per_atom": 63, "magnetic_order": "none"}, "notes_on_the_results": {"notes": ["By Löwdin's projections in the DFT code, Au1's d orbitals hold 9.70 electrons, and dxy + dx²−y² − (dxz + dyz)/2 − dz² is +0.08, with z along the axis of Vzz; Au2's d orbitals hold 9.69 electrons, and dxy + dx²−y² − (dxz + dyz)/2 − dz² is +0.02, with z along the axis of Vzz. These counts move charge from anions to cations, so they compare only between sites with like neighbours, and to about 0.03 electron. A positive imbalance makes Vzz more positive, but uneven p orbitals, which aren't counted, often outweigh it.", "The gradient at Au1 and Au2 is less sure than the known error says. Those of linear gold(I) were 11 to 38% too small, and those of square-planar gold(III) up to 1.9 mm/s off, most of all where the measured one is near zero.", "At Cu and Ga, a coarser mesh of k-points may change the gradient by up to a quarter, or by 0.04 × 10²¹ V/m² where it is small."]}, "run_times": {"this_property": ["r²SCAN single point with electric field gradients (7 atoms, 3,900 k-points): 60 s on 16 vCPUs (Intel Xeon).", "r²SCAN single point with electric field gradients on a coarser k-mesh as a check (7 atoms, 1,760 k-points): 2.2 min on 4 vCPUs (Intel Xeon).", "r²SCAN single point (7 atoms, 864 k-points): 15 s on 16 vCPUs (AMD EPYC).", "Together these used 29 vCPU-minutes."]}}